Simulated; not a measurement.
{"formula": "RbNaTlBi", "space_group": "R3m", "property": "electric field gradients and quadrupole couplings", "method": {"name": "r²SCAN+rVV10", "program": "dft", "known_error": "In our tests on 74 crystals, 83 quadrupole couplings of various elements lay typically 10% from the measured ones, and within 25% four times in five, though small ones can be far off."}, "notes": ["The gradients are for atoms at rest. Vzz is the tensor's principal value of largest size. A coupling is the size of eQVzz/h, for the isotope's tabulated quadrupole moment Q (Stone, IAEA, INDC(NDS)-0833, 2021, and for Bi arXiv:2503.19488). The gradients are calculated with harder PAW data than usual, which can change the gradients at elements other than Bi by about a tenth.", "Spin–orbit coupling is left out, which can move the gradients at and beside Tl and Bi. In our tests it moved some heavy elements' by next to nothing, and Bi's in Bi₂Se₃ by over half.", "The remaining notes are on the crystal's structure and ground state.", "The ground state's two gaps alone don't show whether spin–orbit coupling has inverted the bands.", "Without spin–orbit coupling, the gap in r²SCAN+rVV10 of a compound of Pb, Bi or Po can be far wider than the real one, as it is in PbTe and Bi₂Te₃.", "With spin–orbit coupling a gap in r²SCAN+rVV10 is usually too narrow, unless the bands are inverted, so it needn't be nearer the real one than the gap without."], "values": {"sites": {"Rb": {"Vzz_1e21_V_per_m2": -2.8, "asymmetry": 0.0, "isotope": "87Rb", "quadrupole_coupling_size_MHz": 9.05, "highest_NQR_line_MHz": 4.52}, "Na": {"Vzz_1e21_V_per_m2": 1.67, "asymmetry": 0.0, "isotope": "23Na", "quadrupole_coupling_size_MHz": 4.2, "highest_NQR_line_MHz": 2.1}, "Tl": {"Vzz_1e21_V_per_m2": 1.61, "asymmetry": 0.0}, "Bi": {"Vzz_1e21_V_per_m2": -7.04, "asymmetry": 0.0, "Vzz_axis": "along c", "isotope": "209Bi", "quadrupole_coupling_size_MHz": 71.9, "highest_NQR_line_MHz": 12.0}}}, "structure": {"cell": {"a": 5.275, "c": 18.798}, "sites": [["Rb", "3a", 0, 0, 0], ["Na", "3a", 0, 0, 0.4776], ["Tl", "3a", 0, 0, 0.2143], ["Bi", "3a", 0, 0, 0.795]], "relaxed_in": "r²SCAN+rVV10", "starting_structure": "a calculated one from the Alexandria database"}, "ground_state": {"method": "r²SCAN+rVV10", "program": "dft", "energy_above_hull_meV_per_atom": 28, "magnetic_order": "none"}, "notes_on_the_results": {"notes": ["By Löwdin's projections, Bi's p orbital along the axis of Vzz holds 1.43 electrons, and the two across it 1.31 each on average. These counts move charge from anions to cations, so they compare only between sites with like neighbours, and to about 0.03 electron. In our tests an imbalance of under 0.2 electron followed the gradient poorly."]}, "run_times": {"this_property": ["r²SCAN+rVV10 single point with electric field gradients (4 atoms, 245 k-points, 800 eV cutoff): 33 s on 4 vCPUs (Intel Xeon).", "r²SCAN+rVV10 single point (4 atoms, 245 k-points): 15 s on 4 vCPUs (Intel Xeon).", "Together these used 3.2 vCPU-minutes."]}}